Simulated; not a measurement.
{"material": "amorphous SiO₂/largely crystalline HfO₂ with an oxide layer of 75% Tb and 25% P", "family": "dipole layers between amorphous silica and largely crystalline hafnia", "design": {"dopant": "Tb", "codopant": "P", "share": 25}, "added_cations_1e14_per_cm2": {"P": 1.81, "Tb": 5.44}, "method": "Learned potentials made this structure. NEP89 quenched the two films, and PET-MAD relaxed them, and then, with every mass set to 25 u, melted the middle of the stack at 5000 K, held it at 3200 K for 4.5 ps, cooled it to 1400 K in 9 ps and then to 100 K, and relaxed it. r²SCAN in our DFT code at 500 eV (PAW, Γ point, dipole correction) then relaxed it for up to 12 steps, towards 0.12 eV/Å. Atoms tagged 0 stayed where the potentials put them, and those tagged 2 moved as one body. The undoped stacks' and crystalline oxides' values were calculated beforehand in our DFT code, with the same PAW files. A threshold shift is the vacuum step of a blank, which is the same stack with a layer of HfO₂, less this stack's. The learned potential is poor for open 4f shells, so it melted Y in place of Tb, and only the DFT relaxation tells the two apart. There Tb is trivalent, with its 4f electrons held in the core, so their levels are left out of the gap. In trials with P alone, no chain of bonds joined the silica to the hafnia in 3 of 16 cells. The shift of such a cell is that of two separate faces with the oxide between them, and not of a bonded gate stack.", "check_against_measurements": "This method missed its check: for six elements, differences between mean shifts were 0.32 V off, where 0.25 was allowed and predicting no change gives 0.44. That supports a large change's direction, and not its size. The other quantities are unchecked. No measured shift was compared for P. No measured shift was compared for Tb.", "limits": "There is no silicon channel, gate metal or fixed charge, and the layer was put at the interface by hand. The potentials have no explicit long-range electrostatics. PET-MAD's energies favour large dipoles more than r²SCAN's do, so it probably exaggerates differences between layers. The slab's free faces can set its gap. The melt's height is fixed by an assumed volume for each oxide, which the added thickness mostly repeats.", "note": "This is one small glass. Its step scatters from glass to glass by 0.6 to 1.2 V, depending on the layer, so only the mean of many is a prediction. A state's shares are as our DFT code divides it among the atoms, and another division would give other shares.", "caution": "Some of these results are doubtful; see the notes after them.", "zero_of_the_shifts": "The blank only adds HfO₂ to HfO₂, which should shift nothing, yet its vacuum step lies 0.26 ± 0.05 V from that of the stack with no layer, for an unknown cause. So the zero of these shifts is unsure by about that much, and those from the blank were mostly more negative than the measured ones.", "threshold_shift_of_all_cells_V": {"mean": -0.314, "standard_error": 0.079, "cells": 126, "mean_from_the_stack_with_no_layer": -0.048}, "r2SCAN": {"vacuum_step_hafnia_less_silica_eV": -2.329, "slab_gap_eV": 3.678, "highest_filled_state_shares": {"O": 0.94, "Si": 0.04, "Hf": 0.0, "Tb": 0.01, "P": 0.0}, "lowest_empty_state_shares": {"O": 0.41, "Si": 0.0, "Hf": 0.58, "Tb": 0.0, "P": 0.0}, "threshold_shift_V": 0.471, "largest_force_left_eV_per_angstrom": 0.103, "dopants": {"P": {"effective_coordination_number": 3.93, "oxygen_bond_angstrom": 1.539, "share_of_its_oxygens_on_Si": 0.12, "share_of_its_oxygens_on_Hf": 0.5}, "Tb": {"effective_coordination_number": 5.54, "oxygen_bond_angstrom": 2.287, "share_of_its_oxygens_on_Si": 0.5, "share_of_its_oxygens_on_Hf": 0.5}}, "Si_O_Si_bridges": 38, "oxygens_on_one_Si": 20, "O_O_bonds": 0}, "structure_from_the_learned_potentials": {"cell_angstrom": [10.5, 10.5, 30.0], "elements": "O O Si O Si O O O O O Si Si O O O O O O O Si O O Si O O O O O Si O O O O Si O Si O Si O O Si O O O Si O O O Si O Si Si Si Si Si O O O O O O O O O Si Si Si Si O Si O Si Hf O O O Hf Hf O O O O O O Hf Hf O O O O O O O O O O O O O O O Hf Hf O O Hf Hf O O Hf Hf O O O Hf O O Hf Hf Hf O Hf O O O O O Hf O O Hf Hf O Hf O O O O Hf Hf O O Hf Hf O O Tb O O Tb O P O O O Tb Tb O O O P O Tb O Tb O", "tags": "0001001101111000001110110011010100000101011001001011111111001111100000001122122121212221211112212222221121111222212211221121211222112111121211121111111111111111111111", "positions_angstrom": [[3.497, 2.172, 6.391], [4.709, 10.22, 8.718], [0.591, 2.062, 8.753], [7.472, 2.545, 9.576], [2.102, 1.363, 6.401], [1.678, 7.81, 5.293], [0.576, 2.295, 10.331], [1.663, 8.535, 16.382], [9.574, 1.588, 8.409], [8.627, 0.294, 10.535], [6.867, 4.021, 9.851], [9.6, 7.073, 12.212], [0.869, 10.4, 13.819], [1.025, 2.388, 5.735], [9.637, 4.157, 6.484], [4.038, 8.484, 5.945], [7.383, 0.137, 8.36], [5.687, 0.768, 6.551], [4.938, 8.28, 10.807], [2.114, 2.861, 16.428], [9.808, 6.501, 10.722], [10.448, 8.305, 9.026], [4.693, 2.335, 10.275], [7.937, 5.018, 10.481], [1.365, 6.654, 7.674], [8.922, 6.267, 8.104], [7.525, 7.602, 9.861], [2.503, 8.23, 9.866], [2.509, 8.99, 6.051], [4.507, 5.638, 14.274], [2.26, 10.498, 5.526], [3.133, 2.474, 10.585], [4.19, 7.248, 8.322], [8.236, 1.189, 9.228], [9.948, 6.637, 5.758], [6.011, 10.142, 7.692], [7.526, 5.428, 6.064], [4.093, 8.499, 9.468], [5.747, 3.474, 6.466], [1.738, 0.155, 11.057], [4.978, 2.168, 7.005], [8.745, 8.47, 12.125], [4.446, 8.918, 16.565], [4.911, 2.234, 8.648], [9.001, 5.64, 6.612], [1.856, 1.773, 15.262], [5.216, 6.1, 6.426], [1.629, 1.094, 7.949], [1.82, 1.739, 11.189], [0.963, 3.523, 8.113], [1.95, 1.123, 13.817], [8.527, 6.376, 9.686], [4.162, 5.178, 15.762], [3.227, 8.043, 16.093], [10.157, 4.74, 17.137], [2.922, 4.873, 18.855], [3.377, 2.066, 20.056], [1.588, 2.239, 12.717], [6.573, 4.87, 8.518], [2.074, 9.091, 7.604], [5.193, 1.125, 11.333], [5.513, 3.692, 10.698], [5.674, 9.625, 12.917], [6.728, 7.338, 14.844], [4.913, 0.54, 12.875], [6.244, 4.941, 6.911], [4.938, 7.596, 6.953], [1.471, 7.997, 8.599], [6.199, 8.6, 7.226], [1.042, 6.544, 6.074], [1.518, 5.007, 5.791], [0.704, 3.779, 6.51], [10.103, 8.871, 20.663], [5.875, 2.556, 19.185], [6.402, 6.562, 22.892], [9.902, 4.038, 22.702], [8.132, 6.601, 19.264], [8.152, 5.446, 23.184], [8.148, 9.325, 24.638], [6.422, 7.57, 18.781], [6.402, 4.037, 22.7], [8.289, 2.774, 20.747], [2.902, 6.561, 22.893], [3.077, 8.061, 14.419], [4.651, 5.447, 23.184], [1.15, 0.199, 23.17], [8.155, 6.886, 24.704], [6.012, 10.151, 18.749], [9.901, 1.318, 22.884], [9.082, 10.472, 19.767], [6.806, 4.99, 18.971], [8.53, 1.679, 17.941], [3.06, 3.996, 15.808], [4.649, 9.326, 24.642], [4.652, 6.886, 24.707], [8.33, 7.155, 17.119], [6.399, 9.289, 22.688], [4.65, 4.072, 24.653], [9.902, 6.564, 22.882], [4.65, 1.63, 24.699], [9.902, 9.292, 22.686], [6.402, 8.036, 24.274], [1.058, 8.548, 14.245], [1.33, 7.937, 20.721], [2.902, 9.287, 22.688], [8.43, 6.418, 15.167], [6.605, 3.794, 20.601], [0.862, 2.794, 20.027], [0.246, 0.35, 18.001], [1.151, 5.446, 23.183], [9.902, 8.034, 24.269], [1.152, 4.073, 24.655], [1.151, 1.63, 24.701], [8.056, 8.147, 20.701], [2.902, 8.035, 24.275], [2.901, 1.313, 22.882], [4.44, 7.749, 20.312], [4.619, 1.132, 18.588], [9.902, 2.78, 24.282], [6.401, 2.779, 24.28], [9.946, 7.638, 19.053], [1.653, 1.147, 19.285], [8.15, 4.072, 24.656], [2.751, 1.966, 17.625], [2.9, 4.037, 22.699], [4.692, 4.836, 20.923], [8.22, 5.377, 21.025], [4.65, 0.197, 23.168], [1.147, 6.885, 24.704], [6.401, 1.314, 22.886], [9.869, 3.983, 20.586], [2.732, 3.97, 20.508], [8.151, 1.63, 24.702], [2.946, 9.034, 20.638], [1.139, 10.488, 20.953], [0.296, 6.158, 16.709], [1.081, 5.084, 21.135], [1.15, 9.325, 24.641], [10.248, 8.061, 17.144], [8.151, 0.2, 23.169], [4.692, 10.295, 21.087], [3.493, 6.506, 16.59], [6.103, 8.942, 20.363], [2.901, 2.779, 24.278], [9.57, 4.825, 18.687], [5.416, 1.654, 16.626], [4.709, 5.96, 18.779], [9.797, 8.058, 15.101], [5.398, 4.833, 16.75], [5.031, 7.496, 13.394], [0.61, 7.722, 12.513], [6.305, 1.369, 15.338], [0.686, 3.506, 16.917], [8.774, 4.63, 16.221], [5.497, 1.579, 14.005], [6.998, 9.266, 10.996], [10.473, 9.462, 10.818], [3.036, 10.152, 18.96], [6.812, 10.456, 15.404], [7.335, 2.468, 15.328], [9.2, 0.386, 18.272], [3.366, 0.444, 13.356], [6.625, 8.823, 16.832], [8.75, 9.676, 17.4], [7.055, 3.368, 17.303], [9.105, 6.048, 13.335]]}, "structure_after_r2SCAN": {"cell_angstrom": [10.5, 10.5, 30.0], "elements": "O O Si O Si O O O O O Si Si O O O O O O O Si O O Si O O O O O Si O O O O Si O Si O Si O O Si O O O Si O O O Si O Si Si Si Si Si O O O O O O O O O Si Si Si Si O Si O Si Hf O O O Hf Hf O O O O O O Hf Hf O O O O O O O O O O O O O O O Hf Hf O O Hf Hf O O Hf Hf O O O Hf O O Hf Hf Hf O Hf O O O O O Hf O O Hf Hf O Hf O O O O Hf Hf O O Hf Hf O O Tb O O Tb O P O O O Tb Tb O O O P O Tb O Tb O", "tags": "0001001101111000001110110011010100000101011001001011111111001111100000001122122121212221211112212222221121111222212211221121211222112111121211121111111111111111111111", "positions_angstrom": [[3.497, 2.172, 6.391], [4.709, 10.22, 8.718], [0.591, 2.062, 8.753], [7.453, 2.533, 9.548], [2.102, 1.363, 6.401], [1.678, 7.81, 5.293], [0.638, 2.112, 10.347], [2.166, 8.768, 16.298], [9.574, 1.588, 8.409], [8.666, 0.34, 10.53], [6.911, 4.03, 9.837], [9.786, 7.186, 12.161], [1.225, 10.528, 14.038], [1.025, 2.388, 5.735], [9.637, 4.157, 6.484], [4.038, 8.484, 5.945], [7.383, 0.137, 8.36], [5.687, 0.768, 6.551], [4.981, 8.35, 10.796], [2.582, 3.116, 16.453], [9.902, 6.487, 10.718], [10.448, 8.305, 9.026], [4.754, 2.379, 10.268], [8.048, 4.955, 10.454], [1.365, 6.654, 7.674], [8.922, 6.267, 8.104], [7.532, 7.507, 9.932], [2.509, 8.26, 9.856], [2.509, 8.99, 6.051], [5.005, 5.777, 14.298], [2.26, 10.498, 5.526], [3.193, 2.492, 10.582], [4.19, 7.248, 8.322], [8.236, 1.189, 9.228], [9.948, 6.637, 5.758], [6.011, 10.142, 7.692], [7.526, 5.428, 6.064], [4.104, 8.523, 9.469], [5.747, 3.474, 6.466], [1.946, 0.119, 11.221], [4.978, 2.168, 7.005], [8.868, 8.537, 12.048], [4.941, 9.192, 16.427], [4.911, 2.234, 8.648], [9.001, 5.64, 6.612], [2.248, 2.072, 15.277], [5.216, 6.1, 6.426], [1.629, 1.094, 7.949], [1.942, 1.71, 11.233], [0.963, 3.523, 8.113], [2.236, 1.296, 13.898], [8.603, 6.349, 9.704], [4.638, 5.406, 15.8], [3.72, 8.289, 16.0], [10.683, 5.006, 17.183], [3.466, 5.174, 18.869], [3.916, 2.389, 20.045], [1.729, 2.291, 12.734], [6.573, 4.87, 8.518], [2.074, 9.091, 7.604], [5.341, 1.213, 11.321], [5.55, 3.749, 10.68], [5.945, 9.776, 12.909], [7.169, 7.574, 14.902], [5.189, 0.694, 12.895], [6.244, 4.941, 6.911], [4.938, 7.596, 6.953], [1.471, 7.997, 8.599], [6.199, 8.6, 7.226], [1.042, 6.544, 6.074], [1.518, 5.007, 5.791], [0.704, 3.779, 6.51], [10.664, 9.203, 20.654], [6.428, 2.856, 19.193], [6.983, 6.903, 22.901], [10.483, 4.38, 22.711], [8.7, 6.928, 19.256], [8.732, 5.788, 23.193], [8.728, 9.667, 24.647], [6.991, 7.898, 18.783], [6.983, 4.379, 22.709], [8.859, 3.104, 20.77], [3.482, 6.902, 22.902], [3.53, 8.187, 14.328], [5.232, 5.789, 23.193], [1.731, 0.54, 23.179], [8.736, 7.228, 24.713], [6.545, 10.451, 18.71], [10.482, 1.66, 22.893], [9.681, 10.774, 19.682], [7.376, 5.299, 18.962], [9.04, 1.948, 17.861], [3.505, 4.264, 15.835], [5.23, 9.668, 24.651], [5.232, 7.227, 24.716], [8.86, 7.428, 17.121], [6.979, 9.631, 22.697], [5.23, 4.414, 24.662], [10.482, 6.905, 22.891], [5.23, 1.972, 24.708], [10.482, 9.634, 22.695], [6.983, 8.378, 24.284], [1.501, 8.652, 14.109], [1.89, 8.272, 20.741], [3.482, 9.629, 22.697], [8.859, 6.631, 15.192], [7.175, 4.115, 20.594], [1.421, 3.112, 20.073], [0.818, 0.765, 17.931], [1.731, 5.788, 23.192], [10.482, 8.376, 24.278], [1.733, 4.414, 24.664], [1.732, 1.972, 24.71], [8.627, 8.49, 20.704], [3.482, 8.377, 24.284], [3.481, 1.655, 22.892], [5.006, 8.086, 20.318], [5.156, 1.439, 18.581], [10.482, 3.121, 24.291], [6.982, 3.121, 24.289], [10.514, 7.98, 19.029], [2.194, 1.475, 19.291], [8.731, 4.414, 24.665], [3.292, 2.241, 17.617], [3.48, 4.378, 22.708], [5.269, 5.158, 20.922], [8.785, 5.719, 21.035], [5.23, 0.539, 23.177], [1.727, 7.227, 24.713], [6.982, 1.655, 22.895], [10.44, 4.316, 20.607], [3.292, 4.291, 20.52], [8.732, 1.972, 24.712], [3.513, 9.361, 20.652], [1.705, 10.818, 20.959], [0.865, 6.397, 16.763], [1.65, 5.42, 21.149], [1.73, 9.667, 24.65], [10.795, 8.299, 17.091], [8.732, 0.542, 23.178], [5.274, 10.633, 21.087], [4.016, 6.78, 16.573], [6.67, 9.274, 20.343], [3.482, 3.121, 24.287], [10.111, 5.147, 18.727], [5.915, 1.892, 16.607], [5.274, 6.271, 18.777], [10.301, 8.155, 15.057], [5.874, 5.073, 16.791], [5.495, 7.589, 13.345], [0.773, 7.924, 12.412], [6.746, 1.651, 15.268], [1.178, 3.744, 17.013], [9.3, 4.877, 16.273], [5.853, 1.743, 13.979], [7.075, 9.311, 10.9], [10.58, 9.601, 10.758], [3.59, 10.472, 18.975], [7.367, 10.783, 15.342], [7.684, 2.829, 15.206], [9.783, 0.692, 18.182], [3.664, 0.652, 13.429], [7.143, 9.131, 16.775], [9.359, 9.97, 17.314], [7.566, 3.62, 17.279], [9.387, 6.188, 13.345]]}, "notes_on_the_results": {"known_limit": "Where our DFT code holds a lanthanide's 4f shell in the core, it uses pslibrary's PAW files with an added f projector. That projector was set by agreement with VASP, so a repeat in VASP isn't wholly independent. "}, "run_times": ["melt and quench of 2 cells with the learned potential PET-MAD, 64 runs (166 atoms): 2,420 to 5,360 s each on 4 vCPUs (AMD EPYC, Intel Xeon).", "r²SCAN relaxation in our DFT code, 128 runs (166 atoms): 146 to 1,028 s each on 16 vCPUs (AMD EPYC, Intel Xeon).", "HSE06 single point in our DFT code, 4 runs (166 atoms): 544 to 955 s each on 16 vCPUs (AMD EPYC, Intel Xeon)."]}